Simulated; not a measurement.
{"series": "A free film of Hf0.5Zr0.5O2 with faces that come from the fluorite cube's {111}, 5 layers of cations thick, at +1.5% biaxial strain, bare", "what_changes": "the phase and its face", "about": "These values are gathered from the members' own records, and the series may have further members that aren't given here. A pair of members is compared in the methods that have both. The methods disagree on it if two put it in opposite orders, each by more than any stated margin, and it's otherwise too close to tell if one is within that margin. Signs are counted likewise. A percentage is null where the mean size is within the margin. Agreement between methods doesn't show that they're right.", "quantities": [{"quantity": "the mean surface energy of its two faces, in J/m²", "methods_and_checks": ["Single points, in VASP unless another code is named, on r²SCAN+rVV10 structures that the learned potential PET-MAD searched, at 0 K with static nuclei. One-shot HSE06 is HSE06's energy and levels on r²SCAN+rVV10's orbitals, without self-consistency. r²SCAN+rVV10's bare surface energies, as means over Wulff shapes, against 17 measured on oxides, nearly all by calorimetry on powders: 28% off on average (our mark is 25%), and 7 are too large in size; the changes between them are 79% off (mark 50%), and 37 of 49 go the right way. This missed our marks. The measurements disagree too: monoclinic ZrO2 has 3.45 J/m² by its heat of solution (Radha et al., 2009), and 1.93 by that of adsorbing water (Drazin and Castro, 2015). r²SCAN+rVV10's shifts of the outer atoms, against 18 from diffraction on TiO2, Al2O3, MgO and ZnO: 64% off on average (our mark is 40%), and 12 are too large in size; 16 of 18 have the right sign. This missed our marks. A search with twice the effort, from another seed, found a lower form, by over 0.02 J/m², in 0 of 40 bare films that keep their phase. The largest gain was 0.00 J/m², or 0% of their mean surface energy. The records give the forms so found, but a film with no such start may have missed as much."], "members": [{"member": "antipolar orthorhombic (Pbca), (211)", "note": "A film that we count as having left this phase is 0.05 J/m² lower in r²SCAN+rVV10.", "r²SCAN+rVV10": 1.618, "r²SCAN": 1.373, "PBEsol": 1.307, "LDA": 1.545, "one-shot HSE06": 1.259}, {"member": "monoclinic (P2₁/c), (-111)", "r²SCAN+rVV10": 1.477, "r²SCAN": 1.255, "PBEsol": 1.184, "LDA": 1.394, "one-shot HSE06": 1.15}, {"member": "monoclinic (P2₁/c), (111)", "r²SCAN+rVV10": 1.691, "r²SCAN": 1.466, "PBEsol": 1.393, "LDA": 1.627, "one-shot HSE06": 1.356}, {"member": "non-polar orthorhombic (Pbcn), (111)", "note": "A film that we count as having left this phase is 0.27 J/m² lower in r²SCAN+rVV10. Any faces with which it leaves its phase are passed over, so its faces needn't be those that it has at other thicknesses.", "r²SCAN+rVV10": 1.606, "r²SCAN": 1.397, "PBEsol": 1.295, "LDA": 1.493, "one-shot HSE06": 1.283}, {"member": "polar orthorhombic (Pca2₁), (111)", "note": "Its faces have over 11 μC/cm² of uncancelled charge."}, {"member": "tetragonal (P4₂/nmc), (101)", "note": "A film that we count as having left this phase is 0.06 J/m² lower in r²SCAN+rVV10.", "r²SCAN+rVV10": 1.576, "r²SCAN": 1.336, "PBEsol": 1.266, "LDA": 1.496, "one-shot HSE06": 1.224}], "agreement": {"margin": 0.02, "all methods": {"on_each_member's_sign": {"agree": 5, "disagree": 0}, "on_each_pair's_order": {"agree": 8, "disagree": 1, "too_close_to_tell": 1}}, "r²SCAN against r²SCAN+rVV10": {"on_each_member's_sign": {"agree": 5, "disagree": 0}, "on_each_pair's_order": {"agree": 9, "disagree": 0, "too_close_to_tell": 1}, "mean_difference": -0.228, "mean_absolute_difference_as_percent_of_the_mean_size": 14.3, "mean_absolute_difference_in_changes_between_members_as_percent_of_their_mean_size": 19.1}, "PBEsol against r²SCAN+rVV10": {"on_each_member's_sign": {"agree": 5, "disagree": 0}, "on_each_pair's_order": {"agree": 9, "disagree": 0, "too_close_to_tell": 1}, "mean_difference": -0.305, "mean_absolute_difference_as_percent_of_the_mean_size": 19.1, "mean_absolute_difference_in_changes_between_members_as_percent_of_their_mean_size": 10.4}, "LDA against r²SCAN+rVV10": {"on_each_member's_sign": {"agree": 5, "disagree": 0}, "on_each_pair's_order": {"agree": 8, "disagree": 0, "too_close_to_tell": 2}, "mean_difference": -0.0826, "mean_absolute_difference_as_percent_of_the_mean_size": 5.2, "mean_absolute_difference_in_changes_between_members_as_percent_of_their_mean_size": 23.0}, "one-shot HSE06 against r²SCAN+rVV10": {"on_each_member's_sign": {"agree": 5, "disagree": 0}, "on_each_pair's_order": {"agree": 9, "disagree": 0, "too_close_to_tell": 1}, "mean_difference": -0.339, "mean_absolute_difference_as_percent_of_the_mean_size": 21.3, "mean_absolute_difference_in_changes_between_members_as_percent_of_their_mean_size": 20.6}}}, {"quantity": "the film's energy over the compound's usual crystal, in meV per cation", "methods_and_checks": ["Single points, in VASP unless another code is named, on r²SCAN+rVV10 structures that the learned potential PET-MAD searched, at 0 K with static nuclei. One-shot HSE06 is HSE06's energy and levels on r²SCAN+rVV10's orbitals, without self-consistency. r²SCAN+rVV10's bare surface energies, as means over Wulff shapes, against 17 measured on oxides, nearly all by calorimetry on powders: 28% off on average (our mark is 25%), and 7 are too large in size; the changes between them are 79% off (mark 50%), and 37 of 49 go the right way. This missed our marks. The measurements disagree too: monoclinic ZrO2 has 3.45 J/m² by its heat of solution (Radha et al., 2009), and 1.93 by that of adsorbing water (Drazin and Castro, 2015). r²SCAN+rVV10's shifts of the outer atoms, against 18 from diffraction on TiO2, Al2O3, MgO and ZnO: 64% off on average (our mark is 40%), and 12 are too large in size; 16 of 18 have the right sign. This missed our marks. A search with twice the effort, from another seed, found a lower form, by over 0.02 J/m², in 0 of 40 bare films that keep their phase. The largest gain was 0.00 J/m², or 0% of their mean surface energy. The records give the forms so found, but a film with no such start may have missed as much."], "members": [{"member": "antipolar orthorhombic (Pbca), (211)", "note": "A film that we count as having left this phase is 0.05 J/m² lower in r²SCAN+rVV10.", "r²SCAN+rVV10": 510.0, "r²SCAN": 452.6, "PBEsol": 440.5, "LDA": 513.8, "one-shot HSE06": 439.2}, {"member": "monoclinic (P2₁/c), (-111)", "r²SCAN+rVV10": 437.1, "r²SCAN": 367.3, "PBEsol": 356.5, "LDA": 436.0, "one-shot HSE06": 342.2}, {"member": "monoclinic (P2₁/c), (111)", "r²SCAN+rVV10": 548.2, "r²SCAN": 471.0, "PBEsol": 453.4, "LDA": 543.2, "one-shot HSE06": 439.3}, {"member": "non-polar orthorhombic (Pbcn), (111)", "note": "A film that we count as having left this phase is 0.27 J/m² lower in r²SCAN+rVV10. Any faces with which it leaves its phase are passed over, so its faces needn't be those that it has at other thicknesses.", "r²SCAN+rVV10": 646.9, "r²SCAN": 551.8, "PBEsol": 564.4, "LDA": 690.1, "one-shot HSE06": 495.1}, {"member": "polar orthorhombic (Pca2₁), (111)", "note": "Its faces have over 11 μC/cm² of uncancelled charge.", "r²SCAN+rVV10": 547.2, "r²SCAN": 488.1, "PBEsol": 473.6, "LDA": 542.2, "one-shot HSE06": 469.8}, {"member": "tetragonal (P4₂/nmc), (101)", "note": "A film that we count as having left this phase is 0.06 J/m² lower in r²SCAN+rVV10.", "r²SCAN+rVV10": 561.8, "r²SCAN": 507.4, "PBEsol": 485.4, "LDA": 543.0, "one-shot HSE06": 490.0}], "agreement": {"margin": 3.0, "all methods": {"on_each_member's_sign": {"agree": 6, "disagree": 0}, "on_each_pair's_order": {"agree": 11, "disagree": 0, "too_close_to_tell": 4}}, "r²SCAN against r²SCAN+rVV10": {"on_each_member's_sign": {"agree": 6, "disagree": 0}, "on_each_pair's_order": {"agree": 14, "disagree": 0, "too_close_to_tell": 1}, "mean_difference": -68.8, "mean_absolute_difference_as_percent_of_the_mean_size": 12.7, "mean_absolute_difference_in_changes_between_members_as_percent_of_their_mean_size": 22.7}, "PBEsol against r²SCAN+rVV10": {"on_each_member's_sign": {"agree": 6, "disagree": 0}, "on_each_pair's_order": {"agree": 14, "disagree": 0, "too_close_to_tell": 1}, "mean_difference": -79.6, "mean_absolute_difference_as_percent_of_the_mean_size": 14.7, "mean_absolute_difference_in_changes_between_members_as_percent_of_their_mean_size": 13.1}, "LDA against r²SCAN+rVV10": {"on_each_member's_sign": {"agree": 6, "disagree": 0}, "on_each_pair's_order": {"agree": 12, "disagree": 0, "too_close_to_tell": 3}, "mean_difference": 2.85, "mean_absolute_difference_as_percent_of_the_mean_size": 2.4, "mean_absolute_difference_in_changes_between_members_as_percent_of_their_mean_size": 28.2}, "one-shot HSE06 against r²SCAN+rVV10": {"on_each_member's_sign": {"agree": 6, "disagree": 0}, "on_each_pair's_order": {"agree": 13, "disagree": 0, "too_close_to_tell": 2}, "mean_difference": -95.9, "mean_absolute_difference_as_percent_of_the_mean_size": 17.7, "mean_absolute_difference_in_changes_between_members_as_percent_of_their_mean_size": 44.3}}}, {"quantity": "the film's gap, in eV", "methods_and_checks": ["Single points, in VASP unless another code is named, on r²SCAN+rVV10 structures that the learned potential PET-MAD searched, at 0 K with static nuclei. One-shot HSE06 is HSE06's energy and levels on r²SCAN+rVV10's orbitals, without self-consistency. The crystals' ionisation energies in HSE06, one-shot or self-consistent, against 9 from photoemission on oxides and GaN: 7% off on average (our mark is 10%), and 3 are too large in size; the changes between them are 71% off (mark 50%), and 24 of 27 go the right way. This missed our marks. A search with twice the effort, from another seed, found a lower form, by over 0.02 J/m², in 0 of 40 bare films that keep their phase. The largest gain was 0.00 J/m², or 0% of their mean surface energy. The records give the forms so found, but a film with no such start may have missed as much. One-shot gaps are wider than self-consistent ones by 10% in TiO2, 32% in CeO2, and within 5% of them in our other compounds that had both."], "members": [{"member": "antipolar orthorhombic (Pbca), (211)", "note": "A film that we count as having left this phase is 0.05 J/m² lower in r²SCAN+rVV10.", "r²SCAN+rVV10": 4.06, "one-shot HSE06": 5.27}, {"member": "monoclinic (P2₁/c), (-111)", "r²SCAN+rVV10": 4.01, "one-shot HSE06": 5.21}, {"member": "monoclinic (P2₁/c), (111)", "r²SCAN+rVV10": 4.23, "one-shot HSE06": 5.43}, {"member": "non-polar orthorhombic (Pbcn), (111)", "note": "A film that we count as having left this phase is 0.27 J/m² lower in r²SCAN+rVV10. Any faces with which it leaves its phase are passed over, so its faces needn't be those that it has at other thicknesses.", "r²SCAN+rVV10": 4.22, "one-shot HSE06": 5.43}, {"member": "polar orthorhombic (Pca2₁), (111)", "note": "Its faces have over 11 μC/cm² of uncancelled charge.", "r²SCAN+rVV10": 3.14, "one-shot HSE06": 4.34}, {"member": "tetragonal (P4₂/nmc), (101)", "note": "A film that we count as having left this phase is 0.06 J/m² lower in r²SCAN+rVV10.", "r²SCAN+rVV10": 4.36, "one-shot HSE06": 5.57}], "agreement": {"margin": 0.05, "one-shot HSE06 against r²SCAN+rVV10": {"on_each_member's_sign": {"agree": 6, "disagree": 0}, "on_each_pair's_order": {"agree": 13, "disagree": 0, "too_close_to_tell": 2}, "mean_difference": 1.2, "mean_absolute_difference_as_percent_of_the_mean_size": 30.1, "mean_absolute_difference_in_changes_between_members_as_percent_of_their_mean_size": 1.3}}}, {"quantity": "the crystal's ionisation energy through the film's faces, as their mean, in eV", "methods_and_checks": ["Single points, in VASP unless another code is named, on r²SCAN+rVV10 structures that the learned potential PET-MAD searched, at 0 K with static nuclei. One-shot HSE06 is HSE06's energy and levels on r²SCAN+rVV10's orbitals, without self-consistency. The crystals' ionisation energies in HSE06, one-shot or self-consistent, against 9 from photoemission on oxides and GaN: 7% off on average (our mark is 10%), and 3 are too large in size; the changes between them are 71% off (mark 50%), and 24 of 27 go the right way. This missed our marks. A search with twice the effort, from another seed, found a lower form, by over 0.02 J/m², in 0 of 40 bare films that keep their phase. The largest gain was 0.00 J/m², or 0% of their mean surface energy. The records give the forms so found, but a film with no such start may have missed as much. One-shot gaps are wider than self-consistent ones by 10% in TiO2, 32% in CeO2, and within 5% of them in our other compounds that had both."], "members": [{"member": "antipolar orthorhombic (Pbca), (211)", "note": "A film that we count as having left this phase is 0.05 J/m² lower in r²SCAN+rVV10.", "r²SCAN+rVV10": 7.34, "one-shot HSE06": 8.09}, {"member": "monoclinic (P2₁/c), (-111)", "r²SCAN+rVV10": 7.1, "one-shot HSE06": 7.83}, {"member": "monoclinic (P2₁/c), (111)", "r²SCAN+rVV10": 7.14, "one-shot HSE06": 7.87}, {"member": "non-polar orthorhombic (Pbcn), (111)", "note": "A film that we count as having left this phase is 0.27 J/m² lower in r²SCAN+rVV10. Any faces with which it leaves its phase are passed over, so its faces needn't be those that it has at other thicknesses.", "r²SCAN+rVV10": 7.62, "one-shot HSE06": 8.38}, {"member": "polar orthorhombic (Pca2₁), (111)", "note": "Its faces have over 11 μC/cm² of uncancelled charge."}, {"member": "tetragonal (P4₂/nmc), (101)", "note": "A film that we count as having left this phase is 0.06 J/m² lower in r²SCAN+rVV10.", "r²SCAN+rVV10": 7.55, "one-shot HSE06": 8.25}], "agreement": {"margin": 0.05, "one-shot HSE06 against r²SCAN+rVV10": {"on_each_member's_sign": {"agree": 5, "disagree": 0}, "on_each_pair's_order": {"agree": 9, "disagree": 0, "too_close_to_tell": 1}, "mean_difference": 0.734, "mean_absolute_difference_as_percent_of_the_mean_size": 10.0, "mean_absolute_difference_in_changes_between_members_as_percent_of_their_mean_size": 9.7}}}, {"quantity": "the mean surface stress, in N/m", "methods_and_checks": ["Single points, in VASP unless another code is named, on r²SCAN+rVV10 structures that the learned potential PET-MAD searched, at 0 K with static nuclei. One-shot HSE06 is HSE06's energy and levels on r²SCAN+rVV10's orbitals, without self-consistency. It hasn't been checked against measurements. A search with twice the effort, from another seed, found a lower form, by over 0.02 J/m², in 0 of 40 bare films that keep their phase. The largest gain was 0.00 J/m², or 0% of their mean surface energy. The records give the forms so found, but a film with no such start may have missed as much."], "members": [{"member": "antipolar orthorhombic (Pbca), (211)", "note": "A film that we count as having left this phase is 0.05 J/m² lower in r²SCAN+rVV10.", "r²SCAN+rVV10": 3.42}, {"member": "monoclinic (P2₁/c), (-111)", "r²SCAN+rVV10": 3.18}, {"member": "monoclinic (P2₁/c), (111)", "r²SCAN+rVV10": 3.19}, {"member": "non-polar orthorhombic (Pbcn), (111)", "note": "A film that we count as having left this phase is 0.27 J/m² lower in r²SCAN+rVV10. Any faces with which it leaves its phase are passed over, so its faces needn't be those that it has at other thicknesses.", "r²SCAN+rVV10": 1.13}, {"member": "polar orthorhombic (Pca2₁), (111)", "note": "Its faces have over 11 μC/cm² of uncancelled charge."}, {"member": "tetragonal (P4₂/nmc), (101)", "note": "A film that we count as having left this phase is 0.06 J/m² lower in r²SCAN+rVV10.", "r²SCAN+rVV10": 2.67}]}, {"quantity": "the vacuum's level beside the polarisation's negative face, over that beside its positive one, in eV", "methods_and_checks": ["Single points, in VASP unless another code is named, on r²SCAN+rVV10 structures that the learned potential PET-MAD searched, at 0 K with static nuclei. One-shot HSE06 is HSE06's energy and levels on r²SCAN+rVV10's orbitals, without self-consistency. It hasn't been checked against measurements. A search with twice the effort, from another seed, found a lower form, by over 0.02 J/m², in 0 of 40 bare films that keep their phase. The largest gain was 0.00 J/m², or 0% of their mean surface energy. The records give the forms so found, but a film with no such start may have missed as much."], "members": [{"member": "polar orthorhombic (Pca2₁), (111)", "note": "Its faces have over 11 μC/cm² of uncancelled charge.", "r²SCAN+rVV10": 1.28, "r²SCAN": 1.29, "PBEsol": 1.16, "LDA": 1.16}, {"member": "tetragonal (P4₂/nmc), (101)", "note": "A film that we count as having left this phase is 0.06 J/m² lower in r²SCAN+rVV10.", "r²SCAN+rVV10": 0.07, "r²SCAN": 0.07, "PBEsol": 0.06, "LDA": 0.08}], "agreement": {"margin": 0.05, "all methods": {"on_each_member's_sign": {"agree": 2, "disagree": 0}, "on_each_pair's_order": {"agree": 1, "disagree": 0}}, "r²SCAN against r²SCAN+rVV10": {"on_each_member's_sign": {"agree": 2, "disagree": 0}, "on_each_pair's_order": {"agree": 1, "disagree": 0}, "mean_difference": 0.005, "mean_absolute_difference_as_percent_of_the_mean_size": 0.7, "mean_absolute_difference_in_changes_between_members_as_percent_of_their_mean_size": 0.8}, "PBEsol against r²SCAN+rVV10": {"on_each_member's_sign": {"agree": 2, "disagree": 0}, "on_each_pair's_order": {"agree": 1, "disagree": 0}, "mean_difference": -0.065, "mean_absolute_difference_as_percent_of_the_mean_size": 9.6, "mean_absolute_difference_in_changes_between_members_as_percent_of_their_mean_size": 9.1}, "LDA against r²SCAN+rVV10": {"on_each_member's_sign": {"agree": 2, "disagree": 0}, "on_each_pair's_order": {"agree": 1, "disagree": 0}, "mean_difference": -0.055, "mean_absolute_difference_as_percent_of_the_mean_size": 9.6, "mean_absolute_difference_in_changes_between_members_as_percent_of_their_mean_size": 10.7}}}]}